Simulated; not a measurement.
{"series": "XPS lines: The electrode's outermost N site at interface 1, in a stack of amorphous HfO₂ between TiN(001) electrodes with 5.2 more O per nm², by what takes it", "what_changes": "what takes it. The atom with the hole differs too, as each member says", "about": "These values are gathered from the members' own records, and the series may have further members that aren't given here. A pair of members is compared in the methods that have both. The methods disagree on it if two put it in opposite orders, each by more than any stated margin, and it's otherwise too close to tell if one is within that margin. Signs are counted likewise. A percentage is null where the mean size is within the margin. Agreement between methods doesn't show that they're right.", "quantities": [{"quantity": "the change that the defect makes in an atom's Hf 4f binding energy, in eV", "methods_and_checks": ["XPS binding energies by ΔSCF in VASP 6.6.1, with plane waves to 420 eV and PAW potentials, in the meta-GGA r²SCAN, the meta-GGA LAK and the GGA PBEsol, each self-consistent. A binding energy is the total energy with one core electron taken from one atom, less the ground state's, with the atoms held. The valence electrons relax about the hole. The hole is spherical and has no spin, and the other core electrons are frozen, so there are no multiplets, spin–orbit splittings, satellites or widths. The structures were relaxed beforehand in our DFT code's r²SCAN. The runs have the one k-point (¼, ¼, 0), 0.2 eV of Gaussian smearing and no spin. The electron goes to the Fermi level, so the cell stays neutral. The hole's periodic images are removed by this study's own model of a Gaussian charge between grounded plates, with the oxide's calculated optical permittivity. The metal's electrons screen the hole, partly on its own atom, whose gain is counted in the bands within about 1 eV of the Fermi level. Holes are made only in the metal and within about 5.5 Å of it, since in so small a cell a further one and its images can pull the oxide's conduction band down to the Fermi level. The defect has the lowest form that a search found near its site, from starts that were built by rule or proposed by learned potentials. It's named as it was built, and its bonds show what it became. Only a few of the added and near atoms have a hole. Most near ones were picked for a bond to an added atom or for the largest change of their potential in our DFT code, so they aren't typical. The Fermi level sets its charge. Its own images are removed by that model too, with the static permittivity and a charge that is fitted to the far atoms' levels. Each binding energy is calculated as a difference from the same line in a gas. A shift uses no measured value. Against measurements, this study's HSE06 values (r²SCAN's at metals) were off on average by 0.32 eV (28.4%) in 55 shifts of atoms at interfaces or defects (with the right sign in 50 of the 51 of 0.3 eV or more), 0.33 eV (12.1%) in 16 shifts between layers (with the right sign in 16 of the 16 of 0.3 eV or more) and 0.42 eV (42% of a typical shift of 1 eV) in 38 lines counted from another element's or from a metal's Fermi level. Our marks are 25% with nine right signs in ten for each of the first two groups, and 0.5 eV for the third. By those, the first misses. Without GeO₂'s values, whose miss led us to change Ge's PAW file, the first group was 0.29 eV (26.6%) off, and the first misses. 49 more measured values have no calculated one. A measured peak's assignment to a bonding is itself often inferred, and some were measured on another shell, as Ga's and Ge's 3d. As a test of the frozen core, HSE06's shifts between gas molecules were set against all-electron ΔSCF in PySCF: Hf 4f was, on average over 3 shifts, 0.29 eV (21%) too large. Each value is one atom's, in one small model, and atoms of one bonding differ by a few tenths of an eV in a glass. The core is frozen but for the hole."], "members": [{"member": "Al in place of N (built at N114), 0.7 Å outside the electrode's outer plane at interface 1: Hf262, 3.1 Å from the defect's centre, with bonds to seven O", "note": "With the defect, Ti126 lies 2.7 Å from its own site in the clean stack; Al302 lies 1.5 Å from the site of N114, on which it was put; 13 bonds beyond the defect's own atoms have formed or broken, so the changes include a rearrangement of the stack.", "r²SCAN": -0.08, "LAK": -0.09, "PBEsol": -0.09}, {"member": "Cl in place of N (built at N114), in the electrode's outer plane at interface 1: Hf262, bonded to the added Cl, with bonds to six O and one Cl", "note": "With the defect, Ti126 lies 2.7 Å from its own site in the clean stack; 12 bonds beyond the defect's own atoms have formed or broken, so the changes include a rearrangement of the stack.", "r²SCAN": 0.06, "LAK": 0.06, "PBEsol": 0.05}, {"member": "F in place of N (built at N114), in the electrode's outer plane at interface 1: Hf262, 3.0 Å from the defect's centre, with bonds to seven O", "note": "With the defect, Ti126 lies 2.8 Å from its own site in the clean stack; 16 bonds beyond the defect's own atoms have formed or broken, so the changes include a rearrangement of the stack. In r²SCAN and LAK the hole on Hf262 with the defect takes much of an electron from the metal, so its line is a well-screened state's, up to about 1 eV under the poorly screened one.", "r²SCAN": 0.02, "LAK": 0.0, "PBEsol": 0.01}, {"member": "O in place of N (built at N114), in the electrode's outer plane at interface 1: Hf262, 2.9 Å from the defect's centre, with bonds to seven O", "r²SCAN": 0.02, "LAK": 0.0, "PBEsol": 0.02}, {"member": "a vacancy of N (built at N114), in the electrode's outer plane at interface 1: Hf262, 3.0 Å from the defect's centre, with bonds to six O", "note": "With the defect, O188 lies 2.9 Å from its own site in the clean stack; O188 has moved onto the site of N114.", "r²SCAN": -0.04, "LAK": -0.05, "PBEsol": -0.04}], "agreement": {"margin": 0.1, "all methods": {"on_each_member's_sign": {"agree": 0, "disagree": 0, "too_close_to_tell": 5}, "on_each_pair's_order": {"agree": 1, "disagree": 0, "too_close_to_tell": 9}}, "LAK against r²SCAN": {"on_each_member's_sign": {"agree": 0, "disagree": 0, "too_close_to_tell": 5}, "on_each_pair's_order": {"agree": 1, "disagree": 0, "too_close_to_tell": 9}, "mean_difference": -0.012, "mean_absolute_difference_as_percent_of_the_mean_size": null, "mean_absolute_difference_in_changes_between_members_as_percent_of_their_mean_size": null}, "PBEsol against r²SCAN": {"on_each_member's_sign": {"agree": 0, "disagree": 0, "too_close_to_tell": 5}, "on_each_pair's_order": {"agree": 1, "disagree": 0, "too_close_to_tell": 9}, "mean_difference": -0.006, "mean_absolute_difference_as_percent_of_the_mean_size": null, "mean_absolute_difference_in_changes_between_members_as_percent_of_their_mean_size": null}}}, {"quantity": "the change that the defect makes in an atom's O 1s binding energy, in eV", "methods_and_checks": ["XPS binding energies by ΔSCF in VASP 6.6.1, with plane waves to 420 eV and PAW potentials, in the meta-GGA r²SCAN, the meta-GGA LAK and the GGA PBEsol, each self-consistent. A binding energy is the total energy with one core electron taken from one atom, less the ground state's, with the atoms held. The valence electrons relax about the hole. The hole is spherical and has no spin, and the other core electrons are frozen, so there are no multiplets, spin–orbit splittings, satellites or widths. The structures were relaxed beforehand in our DFT code's r²SCAN. The runs have the one k-point (¼, ¼, 0), 0.2 eV of Gaussian smearing and no spin. The electron goes to the Fermi level, so the cell stays neutral. The hole's periodic images are removed by this study's own model of a Gaussian charge between grounded plates, with the oxide's calculated optical permittivity. The metal's electrons screen the hole, partly on its own atom, whose gain is counted in the bands within about 1 eV of the Fermi level. Holes are made only in the metal and within about 5.5 Å of it, since in so small a cell a further one and its images can pull the oxide's conduction band down to the Fermi level. The defect has the lowest form that a search found near its site, from starts that were built by rule or proposed by learned potentials. It's named as it was built, and its bonds show what it became. Only a few of the added and near atoms have a hole. Most near ones were picked for a bond to an added atom or for the largest change of their potential in our DFT code, so they aren't typical. The Fermi level sets its charge. Its own images are removed by that model too, with the static permittivity and a charge that is fitted to the far atoms' levels. Each binding energy is calculated as a difference from the same line in a gas, and put on an absolute scale by the measured O 1s at 539.9 eV in H₂O (as given in Huang, J. Chem. Theory Comput., 20, 7990, 2024). A shift uses no measured value. Against measurements, this study's HSE06 values (r²SCAN's at metals) were off on average by 0.32 eV (28.4%) in 55 shifts of atoms at interfaces or defects (with the right sign in 50 of the 51 of 0.3 eV or more), 0.33 eV (12.1%) in 16 shifts between layers (with the right sign in 16 of the 16 of 0.3 eV or more) and 0.42 eV (42% of a typical shift of 1 eV) in 38 lines counted from another element's or from a metal's Fermi level. Our marks are 25% with nine right signs in ten for each of the first two groups, and 0.5 eV for the third. By those, the first misses. Without GeO₂'s values, whose miss led us to change Ge's PAW file, the first group was 0.29 eV (26.6%) off, and the first misses. 49 more measured values have no calculated one. A measured peak's assignment to a bonding is itself often inferred, and some were measured on another shell, as Ga's and Ge's 3d. Of the shifts in the first two groups, O's 12 were 0.50 eV (32.1%) off. As a test of the frozen core, HSE06's shifts between gas molecules were set against all-electron ΔSCF in PySCF: O 1s was, on average over 15 shifts, 0.02 eV (1%) off. Each value is one atom's, in one small model, and atoms of one bonding differ by a few tenths of an eV in a glass. The core is frozen but for the hole."], "members": [{"member": "Al in place of N (built at N114), 0.7 Å outside the electrode's outer plane at interface 1: O188, bonded to the added Al, with bonds to one Al, one Hf and one Ti", "note": "With the defect, Ti126 lies 2.7 Å from its own site in the clean stack; Al302 lies 1.5 Å from the site of N114, on which it was put; 13 bonds beyond the defect's own atoms have formed or broken, so the changes include a rearrangement of the stack.", "r²SCAN": 0.52, "LAK": 0.5, "PBEsol": 0.48}, {"member": "Cl in place of N (built at N114), in the electrode's outer plane at interface 1: O188, 2.8 Å from the defect's centre, with bonds to two Hf and one Ti", "note": "With the defect, Ti126 lies 2.7 Å from its own site in the clean stack; 12 bonds beyond the defect's own atoms have formed or broken, so the changes include a rearrangement of the stack.", "r²SCAN": 0.51, "LAK": 0.54, "PBEsol": 0.47}, {"member": "O in place of N (built at N114), in the electrode's outer plane at interface 1: O188, 2.8 Å from the defect's centre, with bonds to two Hf and one Ti", "r²SCAN": 0.04, "LAK": 0.04, "PBEsol": 0.04}, {"member": "a vacancy of N (built at N114), in the electrode's outer plane at interface 1: O188, 0.1 Å from the defect's centre, with bonds to five Ti", "note": "With the defect, O188 lies 2.9 Å from its own site in the clean stack; O188 has moved onto the site of N114.", "r²SCAN": 1.11, "LAK": 1.12, "PBEsol": 1.06}], "agreement": {"margin": 0.1, "all methods": {"on_each_member's_sign": {"agree": 3, "disagree": 0, "too_close_to_tell": 1}, "on_each_pair's_order": {"agree": 5, "disagree": 0, "too_close_to_tell": 1}}, "LAK against r²SCAN": {"on_each_member's_sign": {"agree": 3, "disagree": 0, "too_close_to_tell": 1}, "on_each_pair's_order": {"agree": 5, "disagree": 0, "too_close_to_tell": 1}, "mean_difference": 0.005, "mean_absolute_difference_as_percent_of_the_mean_size": 2.8, "mean_absolute_difference_in_changes_between_members_as_percent_of_their_mean_size": 5.0}, "PBEsol against r²SCAN": {"on_each_member's_sign": {"agree": 3, "disagree": 0, "too_close_to_tell": 1}, "on_each_pair's_order": {"agree": 5, "disagree": 0, "too_close_to_tell": 1}, "mean_difference": -0.0325, "mean_absolute_difference_as_percent_of_the_mean_size": 6.0, "mean_absolute_difference_in_changes_between_members_as_percent_of_their_mean_size": 4.7}}}, {"quantity": "the change that the defect makes in an atom's Ti 2p binding energy, in eV", "methods_and_checks": ["XPS binding energies by ΔSCF in VASP 6.6.1, with plane waves to 420 eV and PAW potentials, in the meta-GGA r²SCAN, the meta-GGA LAK and the GGA PBEsol, each self-consistent. A binding energy is the total energy with one core electron taken from one atom, less the ground state's, with the atoms held. The valence electrons relax about the hole. The hole is spherical and has no spin, and the other core electrons are frozen, so there are no multiplets, spin–orbit splittings, satellites or widths. The structures were relaxed beforehand in our DFT code's r²SCAN. The runs have the one k-point (¼, ¼, 0), 0.2 eV of Gaussian smearing and no spin. The electron goes to the Fermi level, so the cell stays neutral. The hole's periodic images are removed by this study's own model of a Gaussian charge between grounded plates, with the oxide's calculated optical permittivity. The metal's electrons screen the hole, partly on its own atom, whose gain is counted in the bands within about 1 eV of the Fermi level. Holes are made only in the metal and within about 5.5 Å of it, since in so small a cell a further one and its images can pull the oxide's conduction band down to the Fermi level. The defect has the lowest form that a search found near its site, from starts that were built by rule or proposed by learned potentials. It's named as it was built, and its bonds show what it became. Only a few of the added and near atoms have a hole. Most near ones were picked for a bond to an added atom or for the largest change of their potential in our DFT code, so they aren't typical. The Fermi level sets its charge. Its own images are removed by that model too, with the static permittivity and a charge that is fitted to the far atoms' levels. Each binding energy is calculated as a difference from the same line in a gas, and put on an absolute scale by the measured Ti 2p₃/₂ at 465.4 eV in TiCl₄ (as given in Kahk, Faraday Discuss., 236, 364, 2022). A shift uses no measured value. Against measurements, this study's HSE06 values (r²SCAN's at metals) were off on average by 0.32 eV (28.4%) in 55 shifts of atoms at interfaces or defects (with the right sign in 50 of the 51 of 0.3 eV or more), 0.33 eV (12.1%) in 16 shifts between layers (with the right sign in 16 of the 16 of 0.3 eV or more) and 0.42 eV (42% of a typical shift of 1 eV) in 38 lines counted from another element's or from a metal's Fermi level. Our marks are 25% with nine right signs in ten for each of the first two groups, and 0.5 eV for the third. By those, the first misses. Without GeO₂'s values, whose miss led us to change Ge's PAW file, the first group was 0.29 eV (26.6%) off, and the first misses. 49 more measured values have no calculated one. A measured peak's assignment to a bonding is itself often inferred, and some were measured on another shell, as Ga's and Ge's 3d. As a test of the frozen core, HSE06's shifts between gas molecules were set against all-electron ΔSCF in PySCF: Ti 2p was, in one shift, 0.29 eV (7%) too large. Each value is one atom's, in one small model, and atoms of one bonding differ by a few tenths of an eV in a glass. The core is frozen but for the hole."], "members": [{"member": "Al in place of N (built at N114), 0.7 Å outside the electrode's outer plane at interface 1: Ti126, 3.2 Å from the defect's centre, with bonds to five O and one N", "note": "With the defect, Ti126 lies 2.7 Å from its own site in the clean stack; Al302 lies 1.5 Å from the site of N114, on which it was put; 13 bonds beyond the defect's own atoms have formed or broken, so the changes include a rearrangement of the stack. In r²SCAN, LAK and PBEsol the hole on Ti126 with the defect takes much of an electron from the metal, so its line is a well-screened state's, up to about 1 eV under the poorly screened one.", "r²SCAN": 0.14, "LAK": 0.12, "PBEsol": 0.13}, {"member": "Cl in place of N (built at N114), in the electrode's outer plane at interface 1: Ti126, 3.4 Å from the defect's centre, with bonds to five O and one N", "note": "With the defect, Ti126 lies 2.7 Å from its own site in the clean stack; 12 bonds beyond the defect's own atoms have formed or broken, so the changes include a rearrangement of the stack. In r²SCAN, LAK and PBEsol the hole on Ti126 with the defect takes much of an electron from the metal, so its line is a well-screened state's, up to about 1 eV under the poorly screened one.", "r²SCAN": 0.71, "LAK": 0.7, "PBEsol": 0.65}, {"member": "F in place of N (built at N114), in the electrode's outer plane at interface 1: Ti126, 4.7 Å from the defect's centre, with bonds to five O and one N", "note": "With the defect, Ti126 lies 2.8 Å from its own site in the clean stack; 16 bonds beyond the defect's own atoms have formed or broken, so the changes include a rearrangement of the stack. In r²SCAN, LAK and PBEsol the hole on Ti126 with the defect takes much of an electron from the metal, so its line is a well-screened state's, up to about 1 eV under the poorly screened one.", "r²SCAN": 0.47, "LAK": 0.42, "PBEsol": 0.46}, {"member": "O in place of N (built at N114), in the electrode's outer plane at interface 1: Ti119, bonded to the added O, with bonds to four N and two O", "r²SCAN": 0.03, "LAK": 0.02, "PBEsol": 0.04}, {"member": "a vacancy of N (built at N114), in the electrode's outer plane at interface 1: Ti126, 2.2 Å from the defect's centre, with bonds to four N and two O", "note": "With the defect, O188 lies 2.9 Å from its own site in the clean stack; O188 has moved onto the site of N114.", "r²SCAN": -0.07, "LAK": -0.08, "PBEsol": -0.05}], "agreement": {"margin": 0.1, "all methods": {"on_each_member's_sign": {"agree": 3, "disagree": 0, "too_close_to_tell": 2}, "on_each_pair's_order": {"agree": 8, "disagree": 0, "too_close_to_tell": 2}}, "LAK against r²SCAN": {"on_each_member's_sign": {"agree": 3, "disagree": 0, "too_close_to_tell": 2}, "on_each_pair's_order": {"agree": 8, "disagree": 0, "too_close_to_tell": 2}, "mean_difference": -0.02, "mean_absolute_difference_as_percent_of_the_mean_size": 7.0, "mean_absolute_difference_in_changes_between_members_as_percent_of_their_mean_size": 4.5}, "PBEsol against r²SCAN": {"on_each_member's_sign": {"agree": 3, "disagree": 0, "too_close_to_tell": 2}, "on_each_pair's_order": {"agree": 8, "disagree": 0, "too_close_to_tell": 2}, "mean_difference": -0.01, "mean_absolute_difference_as_percent_of_the_mean_size": 7.7, "mean_absolute_difference_in_changes_between_members_as_percent_of_their_mean_size": 9.0}}}]}